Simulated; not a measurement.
{"formula": "HfW2O8", "space_group": "P2_13", "property": "point defect", "of": {"defect": "interstitial Hf"}, "method": {"name": "r²SCAN supercell at one k-point, searched from several starting structures in PBEsol, corrected for its size, and set against HSE06's band edges", "program": "VASP 6.6.1, with our DFT code for the band edges and the permittivity, and pydefect 0.10.1 for the correction"}, "notes": ["The band edges are HSE06's, by our DFT code, 5.4 eV apart. Aligned by the mean electrostatic potential, HSE06's valence-band top lies 0.69 eV below r²SCAN's, and its conduction-band bottom 0.42 eV above r²SCAN's, whose gap is 4.33 eV with the supercell's settings. These values leave out spin–orbit coupling, which narrows the ground state's gap by 0.07 eV. Unless it is said below, a deep level stays put while those edges move, so its depth changes by that edge's shift.", "Each charge's spin was chosen at a k-point that splits degenerate levels, and in PBEsol unless another came close there, so a higher one may be the true one. Only its likeliest places were calculated, so a lower one may have been missed. Only the nearest neighbours are listed, so longer bonds may be left out.", "The remaining notes are on the crystal's structure and ground state.", "In a wide-gap oxide of Ti, V, Nb, Ta, Mo or W, the gap in r²SCAN is typically 0 to 15% below the measured edge of absorption, by our tests."], "caution": "Some of these results are doubtful; see the notes after them.", "structure": {"cell": {"a": 9.171}, "sites": [["Hf", "4a", 0.2515, 0.2515, 0.2515], ["W", "4a", 0.5913, 0.5913, 0.5913], ["W", "4a", 0.8509, 0.8509, 0.8509], ["O", "4a", 0.4834, 0.4834, 0.4834], ["O", "4a", 0.7418, 0.7418, 0.7418], ["O", "12b", 0.038, 0.8069, 0.8178], ["O", "12b", 0.0446, 0.3028, 0.188]], "relaxed_in": "r²SCAN", "starting_structure": "a calculated one from the Materials Project"}, "values": {"stable_charges": null, "transition_levels": null, "formation_energy_with_fermi_level_at_valence_band_top_eV": null, "formation_energy_with_fermi_level_in_mid_gap_eV": null}, "ground_state": {"method": "r²SCAN", "program": "our DFT code", "energy_above_hull_meV_per_atom": 40, "magnetic_order": "none"}, "notes_on_the_results": {"notes": ["Charges from +4 to −2 were calculated, in a supercell of 88 atoms whose images lie 13.0 Å apart. There, at one mean-value k-point, away from Γ, VASP relaxed 18 defect structures with PBEsol, and then, with r²SCAN, the best at each charge that the defect held. A relaxation stops, often at its first step in the second functional, once it is predicted to gain under 4 meV more in the first or 8 meV in the second, and that gain is counted. One that runs out of steps may have up to 50 meV left. The size correction (after Kumagai and Oba) uses a static permittivity of 10.3.", "The defect's levels aren't settled, since at a charge of +4 a run didn't finish or didn't settle.", "The study goes on without counting those runs of the defect, so none of the numbers below is settled. As the Fermi level rises through the gap, the defect's charge goes from +4 to +3, then +2, then +1, then 0. (+4/+3) lies 2.52 eV above the valence-band top and 2.92 eV below the conduction-band bottom. (+3/+2) lies 3.13 eV above the valence-band top and 2.31 eV below the conduction-band bottom. (+2/+1) lies 3.84 eV above the valence-band top and 1.60 eV below the conduction-band bottom. (+1/0) lies 4.89 eV above the valence-band top and 0.55 eV below the conduction-band bottom. At a charge of 0 the electron has a wide orbital made of the band's own states, so that electron's energy is counted from the conduction-band bottom, and moves with it from r²SCAN to HSE06. But one of the defect's orbitals is on the border between those that move with their band edge and those that don't, which leaves its donor level (between 0.55 and 0.97 eV below the conduction-band bottom) unsettled.", "At a charge of +4, it has 6 O at 1.86 to 2.25 Å. At a charge of +3, with one unpaired electron and 80% of the atoms' spin on one W, it has 6 O at 1.90 to 2.24 Å. At a charge of +2, with two unpaired electrons and 82% of the atoms' spin on two W, it has 6 O at 1.93 to 2.17 Å. At a charge of +1, with one unpaired electron and 81% of the atoms' spin on three W, it has 6 O at 1.88 to 2.19 Å. At a charge of 0, with two unpaired electrons and 71% of the atoms' spin on three W, it has 6 O at 1.86 to 2.20 Å.", "Formation energy, not settled: 2.67 eV with the Fermi level in mid-gap (−8.01 eV at the valence-band top and 6.38 eV at the conduction-band bottom), under the conditions of growth that favour the defect most, with a chemical potential, counted from the element at 0 K, of −6.83 eV for Hf, in equilibrium with solid HfO₂ from the Materials Project, solid WO₃ from the Materials Project and solid W₉O₂₆ (structure by analogy). Under the conditions that favour it least, it costs 2.38 eV more. Where the energy is below zero, the defect would form until it had moved the Fermi level. These energies put the crystal 40 meV per atom above its competing phases of other formulas, so it is taken as level with them, which narrows the chemical potentials' range or fixes them.", "At a charge of +4 the defect can capture an electron from the conduction-band bottom, which frees 2.92 eV. Its luminescence isn't settled, since its levels aren't, so these numbers are only for information. The atoms then move, by 3.6 amu^½ Å in mass-weighted distance, and give 0.85 eV to phonons, so the emission peaks at 2.06 eV. Of that relaxation, 0.30 eV is the correction for the cell's size, mostly for the ions' polarisation beyond it. The motion and its forces are only those within the cell. By the forces that set off that motion, the phonons' mean energy is 55 meV, and so the Huang–Rhys factor is 15. That makes the band 0.51 eV wide at half its height in the cold, and 0.58 eV at 300 K. The two states' parabolas cross 1.2 eV up, which is the classical barrier to capture without light. Any error in HSE06's gap passes into these energies.", "At a charge of +4, 0 and −2 at least one starting structure didn't settle, or rearranged the whole cell, and is left out. Where Hf has a partly filled d or f shell, its levels are less sure, since r²SCAN misplaces such a shell. The spin isn't settled, since with three unpaired electrons the charge of +1 lies only about 0.01 eV higher than with one; and with no unpaired electrons the charge of 0 lies only about 0.15 eV higher than with two.", "These further numbers aren't settled. A state at a charge of −1 isn't counted, since a carrier is too loosely held for this method to be trusted on its energy. If it is counted, then by r²SCAN's own states, at +4, +3, +2, +1, 0, −1 and −2, (0/−1) lies 0.03 eV below the conduction-band bottom. A carrier in a wide orbital is counted from its band edge there, and moves with it from r²SCAN to HSE06. The energy of so spread an electron depends on the cell. At its one k-point, the perfect crystal's lowest empty level lies 0.00 eV above the conduction-band bottom."], "on_the_method": {"known_error": "This sort of defect wasn't checked systematically, but donors' levels deeper than 0.1 eV were 0.4 eV from measured ones on average, and anion vacancies' 0.6 eV; formation energies were 0.5 eV off for Schottky and Frenkel pairs, nearly all in halides, and a like calculation of neutral oxygen vacancies was 0.8 eV off."}}, "run_times": {"this_property": ["Our DFT code, HSE06 single point with band energies (44 atoms, 2×2×2 k-mesh, bands at 1 k-point): 3.5 min on 16 vCPUs (AMD EPYC).", "Our DFT code, r²SCAN single point with band energies (44 atoms, 32 k-points, bands at 4 k-points): 16 s on 16 vCPUs (AMD EPYC).", "Our DFT code, r²SCAN DFPT Γ-point phonons, permittivity and Born charges with their ground state (44 atoms, 3×3×3 k-mesh, further k-points of its own for the field's response): 4.9 min on 16 vCPUs (AMD EPYC).", "pydefect, finite-size charge corrections, 23 runs: 2 to 3 s each on 4 vCPUs, summing to 51 s.", "Its runs, timed or not, include those on the perfect crystal, and any on an element, but not those behind its hull of competing phases."]}}